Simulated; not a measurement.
{"formula": "C16H16N2", "space_group": "Cc", "property": "electric field gradients and quadrupole couplings", "method": {"name": "r²SCAN+rVV10", "program": "dft", "known_error": "In our tests on 74 crystals, 83 quadrupole couplings of various elements lay typically 10% from the measured ones, and within 25% four times in five, though small ones can be far off."}, "notes": ["The gradients are for atoms at rest. Vzz is the tensor's principal value of largest size. A coupling is the size of eQVzz/h, for the isotope's tabulated quadrupole moment Q (Stone, IAEA, INDC(NDS)-0833, 2021). A site's number counts its element's sites in the structure's order.", "Our tests had no ²H, and no ¹⁴N in a molecule. Where water or a CH₃, NH₃ or NH₄ group turns, a measured coupling is an average, and can be far smaller.", "The remaining notes are on the crystal's structure and ground state.", "In a crystal of molecules, the gap in r²SCAN+rVV10 was typically 35 to 45% narrower than by G₀W₀ in our tests."], "structure": {"cell": {"a": 17.623, "b": 7.568, "c": 12.049, "beta": 131.52}, "sites": [["C", "4a", 0, -0.0079, 0], ["C", "4a", 0.0026, 0.2276, 0.138], ["C", "4a", 0.0542, 0.1159, 0.6249], ["C", "4a", 0.0578, 0.1199, 0.2629], ["C", "4a", 0.0838, 0.0511, 0.7566], ["C", "4a", 0.1133, 0.4755, 0.892], ["C", "4a", 0.1492, 0.4121, 0.029], ["C", "4a", 0.1805, 0.4813, 0.8667], ["C", "4a", 0.2483, 0.3546, 0.1357], ["C", "4a", 0.2795, 0.4224, 0.9748], ["C", "4a", 0.2801, 0.1326, 0.6942], ["C", "4a", 0.3148, 0.3588, 0.1103], ["C", "4a", 0.3537, 0.0948, 0.5637], ["C", "4a", 0.3641, 0.0951, 0.698], ["C", "4a", 0.4656, 0.0904, 0.6355], ["C", "4a", 0.4753, 0.3368, 0.5074], ["H", "4a", 0.0744, 0.249, 0.6195], ["H", "4a", 0.0808, 0.17, 0.3657], ["H", "4a", 0.0971, 0.4044, 0.0475], ["H", "4a", 0.1267, 0.1342, 0.8546], ["H", "4a", 0.1552, 0.469, 0.2627], ["H", "4a", 0.2179, 0.0387, 0.6214], ["H", "4a", 0.2492, 0.2649, 0.6497], ["H", "4a", 0.2732, 0.3048, 0.2398], ["H", "4a", 0.3053, 0.1235, 0.8046], ["H", "4a", 0.3302, 0.4275, 0.9531], ["H", "4a", 0.3124, -0.0244, 0.4984], ["H", "4a", 0.3127, 0.2093, 0.4922], ["H", "4a", 0.3924, 0.3133, 0.1932], ["H", "4a", 0.4348, 0.2505, 0.4115], ["H", "4a", 0.4773, -0.0022, 0.5783], ["H", "4a", 0.4763, 0.4426, 0.8967], ["N", "4a", 0.0135, 0.4765, 0.2834], ["N", "4a", 0.4533, 0.0512, 0.8174]], "relaxed_in": "r²SCAN+rVV10", "starting_structure": "a measured one from the Crystallography Open Database"}, "values": {"sites": {"C1": {"Vzz_1e21_V_per_m2": 3.07, "asymmetry": 0.08}, "C2": {"Vzz_1e21_V_per_m2": 2.67, "asymmetry": 0.46}, "C3": {"Vzz_1e21_V_per_m2": 2.96, "asymmetry": 0.13}, "C4": {"Vzz_1e21_V_per_m2": 2.78, "asymmetry": 0.13}, "C5": {"Vzz_1e21_V_per_m2": 3.11, "asymmetry": 0.06}, "C6": {"Vzz_1e21_V_per_m2": -2.88, "asymmetry": 0.38}, "C7": {"Vzz_1e21_V_per_m2": 1.93, "asymmetry": 0.42}, "C8": {"Vzz_1e21_V_per_m2": 1.68, "asymmetry": 0.47}, "C9": {"Vzz_1e21_V_per_m2": 3.04, "asymmetry": 0.19}, "C10": {"Vzz_1e21_V_per_m2": 3.17, "asymmetry": 0.09}, "C11": {"Vzz_1e21_V_per_m2": 0.79, "asymmetry": 0.36}, "C12": {"Vzz_1e21_V_per_m2": 2.16, "asymmetry": 0.17}, "C13": {"Vzz_1e21_V_per_m2": 1.09, "asymmetry": 0.52}, "C14": {"Vzz_1e21_V_per_m2": 2.43, "asymmetry": 0.43}, "C15": {"Vzz_1e21_V_per_m2": 2.68, "asymmetry": 0.35}, "C16": {"Vzz_1e21_V_per_m2": 2.71, "asymmetry": 0.14}, "H1": {"Vzz_1e21_V_per_m2": 2.89, "asymmetry": 0.05, "isotope": "2H", "quadrupole_coupling_size_MHz": 0.199, "highest_NQR_line_MHz": 0.152}, "H2": {"Vzz_1e21_V_per_m2": 2.88, "asymmetry": 0.06, "isotope": "2H", "quadrupole_coupling_size_MHz": 0.199, "highest_NQR_line_MHz": 0.152}, "H3": {"Vzz_1e21_V_per_m2": 2.96, "asymmetry": 0.07, "isotope": "2H", "quadrupole_coupling_size_MHz": 0.205, "highest_NQR_line_MHz": 0.157}, "H4": {"Vzz_1e21_V_per_m2": 2.85, "asymmetry": 0.06, "isotope": "2H", "quadrupole_coupling_size_MHz": 0.197, "highest_NQR_line_MHz": 0.15}, "H5": {"Vzz_1e21_V_per_m2": 2.95, "asymmetry": 0.09, "isotope": "2H", "quadrupole_coupling_size_MHz": 0.204, "highest_NQR_line_MHz": 0.157}, "H6": {"Vzz_1e21_V_per_m2": 2.74, "asymmetry": 0.02, "isotope": "2H", "quadrupole_coupling_size_MHz": 0.189, "highest_NQR_line_MHz": 0.143}, "H7": {"Vzz_1e21_V_per_m2": 2.71, "asymmetry": 0.03, "isotope": "2H", "quadrupole_coupling_size_MHz": 0.187, "highest_NQR_line_MHz": 0.142}, "H8": {"Vzz_1e21_V_per_m2": 2.89, "asymmetry": 0.06, "isotope": "2H", "quadrupole_coupling_size_MHz": 0.2, "highest_NQR_line_MHz": 0.153}, "H9": {"Vzz_1e21_V_per_m2": 2.84, "asymmetry": 0.02, "isotope": "2H", "quadrupole_coupling_size_MHz": 0.196, "highest_NQR_line_MHz": 0.148}, "H10": {"Vzz_1e21_V_per_m2": 2.85, "asymmetry": 0.06, "isotope": "2H", "quadrupole_coupling_size_MHz": 0.197, "highest_NQR_line_MHz": 0.15}, "H11": {"Vzz_1e21_V_per_m2": 2.68, "asymmetry": 0.03, "isotope": "2H", "quadrupole_coupling_size_MHz": 0.185, "highest_NQR_line_MHz": 0.14}, "H12": {"Vzz_1e21_V_per_m2": 2.74, "asymmetry": 0.03, "isotope": "2H", "quadrupole_coupling_size_MHz": 0.19, "highest_NQR_line_MHz": 0.144}, "H13": {"Vzz_1e21_V_per_m2": 2.9, "asymmetry": 0.08, "isotope": "2H", "quadrupole_coupling_size_MHz": 0.2, "highest_NQR_line_MHz": 0.154}, "H14": {"Vzz_1e21_V_per_m2": 2.83, "asymmetry": 0.07, "isotope": "2H", "quadrupole_coupling_size_MHz": 0.196, "highest_NQR_line_MHz": 0.15}, "H15": {"Vzz_1e21_V_per_m2": 2.62, "asymmetry": 0.03, "isotope": "2H", "quadrupole_coupling_size_MHz": 0.181, "highest_NQR_line_MHz": 0.137}, "H16": {"Vzz_1e21_V_per_m2": 2.86, "asymmetry": 0.06, "isotope": "2H", "quadrupole_coupling_size_MHz": 0.198, "highest_NQR_line_MHz": 0.151}, "N1": {"Vzz_1e21_V_per_m2": -11.8, "asymmetry": 0.34, "Vzz_axis": "at 86° to its shortest bond (to C)", "isotope": "14N", "quadrupole_coupling_size_MHz": 5.82, "highest_NQR_line_MHz": 4.86}, "N2": {"Vzz_1e21_V_per_m2": -9.98, "asymmetry": 0.48, "Vzz_axis": "at 36° to its shortest bond (to C)", "isotope": "14N", "quadrupole_coupling_size_MHz": 4.93, "highest_NQR_line_MHz": 4.29}}}, "ground_state": {"method": "r²SCAN+rVV10", "program": "dft", "energy_above_hull_meV_per_atom": 178, "magnetic_order": "none"}, "notes_on_the_results": {"notes": ["By Löwdin's projections, N1's p orbital along the axis of Vzz holds 1.63 electrons, and the two across it 1.11 each on average; N2's p orbital along the axis of Vzz holds 1.56 electrons, and the two across it 1.11 each on average. These counts move charge from anions to cations, so they compare only between sites with like neighbours, and to about 0.03 electron. In our tests such counts followed large changes of a gradient, but not always those of about 10%.", "The remaining notes are on the crystal's structure and ground state.", "Its volume ends 8% smaller than in the measured structure from which it began. The calculation leaves out thermal and zero-point expansion."]}, "run_times": {"this_property": ["r²SCAN+rVV10 single point with electric field gradients (68 atoms, 60 k-points): 31 s on 16 vCPUs (Intel Xeon).", "r²SCAN+rVV10 single point (68 atoms, 60 k-points): 41 s on 16 vCPUs (AMD EPYC).", "Together these used 19 vCPU-minutes."]}}